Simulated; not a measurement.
{"formula": "Sn4BiSb", "space_group": "Pmmm", "property": "electric field gradients and quadrupole couplings", "method": {"name": "r²SCAN+rVV10", "program": "dft", "known_error": "In our tests on 74 crystals, 83 quadrupole couplings of various elements lay typically 10% from the measured ones, and within 25% four times in five, though small ones can be far off."}, "notes": ["The gradients are for atoms at rest. Vzz is the tensor's principal value of largest size. A coupling is the size of eQVzz/h, for the isotope's tabulated quadrupole moment Q (Stone, IAEA, INDC(NDS)-0833, 2021, and for Bi arXiv:2503.19488). A site's number counts its element's sites in the structure's order. The gradients are calculated with harder PAW data than usual, which can change the gradients at elements other than Bi by about a tenth.", "Spin–orbit coupling is left out, which can move the gradients at and beside Sn, Bi and Sb. In our tests it moved some heavy elements' by next to nothing, and Bi's in Bi₂Se₃ by over half."], "caution": "Some of these results are doubtful; see the notes after them.", "values": {"sites": {"Sn1": {"Vzz_1e21_V_per_m2": -10.3, "asymmetry": 0.21}, "Sn2": {"Vzz_1e21_V_per_m2": -10.2, "asymmetry": 0.41}, "Bi": {"Vzz_1e21_V_per_m2": -12.0, "asymmetry": 0.21, "Vzz_axis": "along a (towards a neighbouring Bi)", "isotope": "209Bi", "quadrupole_coupling_size_MHz": 122, "highest_NQR_line_MHz": 20.3}, "Sb": {"Vzz_1e21_V_per_m2": null}}}, "structure": {"cell": {"a": 3.081, "b": 5.619, "c": 9.863}, "sites": [["Sn", "2q", 0, 0, 0.3385], ["Sn", "2r", 0, 0.5, 0.1754], ["Bi", "1a", 0, 0, 0], ["Sb", "1g", 0, 0.5, 0.5]], "relaxed_in": "r²SCAN+rVV10", "starting_structure": "a calculated one from the Alexandria database"}, "ground_state": {"method": "r²SCAN+rVV10", "program": "dft", "energy_above_hull_meV_per_atom": 115, "magnetic_order": "none"}, "notes_on_the_results": {"notes": ["In 10²¹ V/m², Vzz comes out as −1.28 (asymmetry 0.20) at Sb. That isn't given as a value, since it changes much with the k-points.", "At Bi, a coarser mesh of k-points changes the gradient by 7%.", "By Löwdin's projections, Bi's p orbital along the axis of Vzz holds 1.01 electrons, and the two across it 1.01 each on average. These counts move charge from anions to cations, so they compare only between sites with like neighbours, and to about 0.03 electron. In our tests an imbalance of under 0.2 electron followed the gradient poorly.", "At Sn1 and Sn2, a coarser mesh of k-points may change the gradient by up to a quarter, or by 0.04 × 10²¹ V/m² where it is small.", "The remaining notes are on the crystal's structure and ground state.", "The crystal's relaxation began in space group P2/m with 6 atoms in the primitive cell, and ended within 0.03 Å of the higher symmetry of space group Pmmm."]}, "run_times": {"this_property": ["r²SCAN+rVV10 single point with electric field gradients, 2 runs (6 atoms, 800 eV cutoff): 39 s (1,120 k-points) and 72 s (2,280 k-points) on 16 vCPUs (AMD EPYC).", "r²SCAN+rVV10 single point (6 atoms, 504 k-points): 11 s on 16 vCPUs (AMD EPYC).", "Together these used 33 vCPU-minutes."]}}